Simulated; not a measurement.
{"formula": "Sc7Rh3", "space_group": "P6_3mc", "property": "electric field gradients and quadrupole couplings", "method": {"name": "r²SCAN", "program": "dft", "known_error": "In our tests on 74 crystals, none a known magnet or with a U, 83 quadrupole couplings lay typically 10% from the measured ones, but small ones can be far off, and in four salts with nearly degenerate d orbitals Fe's Mössbauer splittings were mostly 1.6 to 3 times too large."}, "notes": ["The gradients are for atoms at rest. Vzz is the tensor's principal value of largest size. A coupling is the size of eQVzz/h, for the isotope's tabulated quadrupole moment Q (Stone, IAEA, INDC(NDS)-0833, 2021). A site's number counts its element's sites in the structure's order.", "The gradients are those of the magnetic state, whose order, uneven filling of the orbitals or slight distortion can give a site a gradient or an asymmetry that the structure's symmetry forbids. Where it makes a site's atoms differ, the largest is given. An NQR line leaves out the hyperfine field of that order, which would split it."], "caution": "Some of these results are doubtful; see the notes after them.", "values": {"sites": {"Sc1": {"Vzz_1e21_V_per_m2": 0.28, "asymmetry": 0.0, "Vzz_axis": "along c", "isotope": "45Sc", "quadrupole_coupling_size_MHz": 1.47, "highest_NQR_line_MHz": 0.315}, "Sc2": {"Vzz_1e21_V_per_m2": 3.13, "asymmetry": 0.93, "Vzz_axis": "at 83° to its shortest bond (to Rh)", "isotope": "45Sc", "quadrupole_coupling_size_MHz": 16.7, "highest_NQR_line_MHz": 3.24}, "Sc3": {"Vzz_1e21_V_per_m2": 2.39, "asymmetry": 0.73, "Vzz_axis": "at 86° to its shortest bond (to Rh)", "isotope": "45Sc", "quadrupole_coupling_size_MHz": 12.7, "highest_NQR_line_MHz": 2.58}, "Rh": {"Vzz_1e21_V_per_m2": 9.68, "asymmetry": 0.15}}}, "structure": {"cell": {"a": 9.134, "c": 5.741}, "sites": [["Sc", "2b", "1/3", "2/3", 0], ["Sc", "6c", 0.1252, 0.8748, 0.201], ["Sc", "6c", 0.4595, 0.5405, 0.4975], ["Rh", "6c", 0.1899, 0.8101, 0.7663]], "relaxed_in": "r²SCAN", "starting_structure": "a guess, made by putting other elements into another crystal's structure, and relaxing or resizing it with learned potentials"}, "ground_state": {"method": "r²SCAN", "program": "dft", "energy_above_hull_meV_per_atom": 34, "magnetic_order": "ferromagnetic"}, "notes_on_the_results": {"notes": ["At Rh, a coarser mesh of k-points may change the gradient by up to a quarter, or by 0.04 × 10²¹ V/m² where it is small.", "Where the asymmetry is near 1, Vzz's sign and axis say little.", "The remaining notes are on the crystal's structure and ground state.", "DFT often gives a metal weak moments that the real one lacks, so this one's may not be real."]}, "run_times": {"this_property": ["r²SCAN single point with electric field gradients, 2 runs (20 atoms, spin-polarised): 73 s (324 k-points) and 2.8 min (539 k-points) on 16 vCPUs."]}}